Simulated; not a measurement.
{"formula": "BiF3", "space_group": "Pnma", "property": "electric field gradients and quadrupole couplings", "method": {"name": "r²SCAN", "program": "dft", "known_error": "In our tests on 74 crystals, 83 quadrupole couplings of various elements lay typically 10% from the measured ones, and within 25% four times in five, though small ones can be far off."}, "notes": ["The gradients are for atoms at rest. Vzz is the tensor's principal value of largest size. A coupling is the size of eQVzz/h, for the isotope's tabulated quadrupole moment Q (Stone, IAEA, INDC(NDS)-0833, 2021, and for Bi arXiv:2503.19488). A site's number counts its element's sites in the structure's order. The gradients are calculated with harder PAW data than usual, which can change the gradients at elements other than Bi by about a tenth.", "Spin–orbit coupling is left out, which can move the gradients at and beside Bi. In our tests it moved some heavy elements' by next to nothing, and Bi's in Bi₂Se₃ by over half.", "The remaining notes are on the crystal's structure and ground state.", "A crystal with this formula and space group has been made, but this one began from another, predicted structure, and needn't have the same arrangement of atoms.", "Without spin–orbit coupling, the gap in r²SCAN of a compound of Pb, Bi or Po can be far wider than the real one, as it is in PbTe and Bi₂Te₃.", "With spin–orbit coupling a gap in r²SCAN is usually too narrow, so it needn't be nearer the real one than the gap without."], "structure": {"cell": {"a": 6.552, "b": 7.051, "c": 4.814}, "sites": [["Bi", "4c", 0.1369, 0.25, 0.0356], ["F", "4c", 0.4634, 0.25, 0.8759], ["F", "8d", 0.164, 0.5594, 0.8593]], "relaxed_in": "r²SCAN", "starting_structure": "a guess, made by putting other elements into a known structure and scaling its cell"}, "values": {"sites": {"Bi": {"Vzz_1e21_V_per_m2": 8.16, "asymmetry": 0.71, "Vzz_axis": "at 53° to its shortest bond (to F)", "isotope": "209Bi", "quadrupole_coupling_size_MHz": 83.3, "highest_NQR_line_MHz": 13.3}, "F1": {"Vzz_1e21_V_per_m2": 9.13, "asymmetry": 0.66}, "F2": {"Vzz_1e21_V_per_m2": -6.58, "asymmetry": 0.63}}}, "ground_state": {"method": "r²SCAN", "program": "dft", "energy_above_hull_meV_per_atom": 0, "magnetic_order": "none"}, "notes_on_the_results": {"notes": ["By Löwdin's projections, Bi's p orbital along the axis of Vzz holds 0.39 electrons, and the two across it 0.42 each on average. These counts move charge from anions to cations, so they compare only between sites with like neighbours, and to about 0.03 electron. In our tests an imbalance of under 0.2 electron followed the gradient poorly.", "The remaining notes are on the crystal's structure and ground state.", "The crystal's relaxation began in space group Pna2_1 with 16 atoms in the primitive cell, and ended within 0.03 Å of the higher symmetry of space group Pnma."]}, "run_times": {"this_property": ["r²SCAN single point with electric field gradients (16 atoms, 200 k-points, 800 eV cutoff): 36 s on 4 vCPUs (AMD EPYC).", "r²SCAN single point (16 atoms, 200 k-points): 21 s on 4 vCPUs (AMD EPYC).", "Together these used 3.8 vCPU-minutes."]}}